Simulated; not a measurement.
{"formula": "La3Ir3Si2", "space_group": "Pnma", "property": "Mössbauer parameters", "of": {"nucleus": "193Ir"}, "method": {"name": "r²SCAN", "program": "dft", "known_error": "These runs use's own PAW data, which differ from the ground state's."}, "notes": ["Spin–orbit coupling is left out, which can move the gradients at and beside Ir. In our tests it moved some heavy elements' by next to nothing, and Bi's in Bi₂Se₃ by over half.", "Where the asymmetry is near 1, the signs and Vzz's axis say little."], "structure": {"cell": {"a": 7.821, "b": 14.907, "c": 5.95}, "sites": [["La", "4c", 0.1605, 0.25, 0.1052], ["La", "8d", 0.0225, 0.1085, 0.645], ["Ir", "4c", 0.3181, 0.25, 0.5433], ["Ir", "8d", 0.1561, 0.0405, 0.1043], ["Si", "8d", 0.1352, 0.5938, 0.8673]], "relaxed_in": "r²SCAN", "starting_structure": "a calculated one from the Alexandria database"}, "values": {"sites": {"Ir1": {"isomer_shift_mm_per_s": 1.77, "quadrupole_splitting_mm_per_s": 7.27, "Vzz_1e21_V_per_m2": 40.9, "asymmetry": 0.99}, "Ir2": {"isomer_shift_mm_per_s": 1.09, "quadrupole_splitting_mm_per_s": 5.3, "Vzz_1e21_V_per_m2": 31.8, "asymmetry": 0.71, "Vzz_axis": "at 82° to its shortest bond (to Si)"}}, "mean_isomer_shift_mm_per_s": 1.32}, "ground_state": {"method": "r²SCAN", "program": "dft", "energy_above_hull_meV_per_atom": 16, "magnetic_order": "none"}, "notes_on_the_results": {"notes": ["The parameters are for atoms at rest. Velocities are for the γ ray of 73 keV. The splitting has the sign of eQVzz, for the ground level's tabulated quadrupole moment Q of +751 mb (Stone, IAEA, INDC(NDS)-0833, 2021). A site's number counts its element's sites in the structure's order.", "At Ir1 the asymmetry is so near 1 that the quadrupole splitting and Vzz have no sign.", "By Löwdin's projections in the DFT code, Ir1's d orbitals hold 8.09 electrons, and dxy + dx²−y² − (dxz + dyz)/2 − dz² is −0.05, with z along the axis of Vzz; Ir2's d orbitals hold 8.11 electrons, and dxy + dx²−y² − (dxz + dyz)/2 − dz² is −0.20, with z along the axis of Vzz. These counts move charge from anions to cations, so they compare only between sites with like neighbours, and to about 0.03 electron. A positive imbalance makes Vzz more positive, but uneven p orbitals, which aren't counted, often outweigh it.", "The isomer shift is against Ir metal, from the density at the nucleus by a straight line that is fitted to the measured shifts of 7 sites. So few sites make the known error itself unsure, and five of them are complex ions, which we calculated in salts of our own choice."]}, "run_times": {"this_property": ["r²SCAN single point with electric field gradients (32 atoms, 168 k-points): 7.0 min on 4 vCPUs (Intel Xeon).", "r²SCAN single point with electric field gradients on a coarser k-mesh as a check (32 atoms, 80 k-points): 3.8 min on 4 vCPUs (Intel Xeon).", "r²SCAN single point (32 atoms, 140 k-points): 29 s on 16 vCPUs (AMD EPYC).", "Together these used 51 vCPU-minutes."]}}